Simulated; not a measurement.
{"formula": "Sc2Hf2Zr5", "space_group": "C2/m", "property": "Bader charges", "method": {"name": "r²SCAN, with Bader's analysis of the density", "program": "our DFT code", "known_error": "In our tests on over 100 crystals, our DFT code's and VASP's mean charges of an element differed by 0.01 e in the median, and by about 0.3 e at most, in perchlorates, where our DFT code's match a calculation with all the electrons."}, "notes": ["Sites are numbered by element in the order of the structure's list, and are given only where an element's atoms differ by 0.05 e or more.", "A Bader charge is not an oxidation state: in a salt it's usually smaller, and in an alloy it also counts how the atoms share the space.", "Our own script averages the atoms' charges, and gives any maximum of the density on a bond between two like atoms of a non-metal or metalloid to those atoms.", "Electrons between the atoms, as in an electride, count as an atom's unless the density has a maximum there.", "The values leave out spin–orbit coupling."], "structure": {"cell": {"a": 16.622, "b": 3.209, "c": 9.621, "beta": 125.09}, "sites": [["Sc", "4i", 0.445, 0, 0.6682], ["Hf", "4i", 0.3321, 0, 0.0026], ["Zr", "2a", 0, 0, 0], ["Zr", "4i", 0.1173, 0, 0.6761], ["Zr", "4i", 0.222, 0, 0.3318]], "relaxed_in": "r²SCAN", "starting_structure": "a calculated one from the Alexandria database"}, "values": {"mean_charges_e": {"Sc": 1.11, "Hf": -0.32, "Zr": -0.32}, "charges_of_unlike_sites_e": {"Zr1": -0.3, "Zr2": -0.4, "Zr3": -0.24}, "mean_basin_volumes_Å3": {"Sc": 14.4, "Hf": 25.3, "Zr": 26.1}}, "ground_state": {"method": "r²SCAN", "program": "our DFT code", "energy_above_hull_meV_per_atom": 90, "magnetic_order": "none"}, "run_times": {"this_property": ["Our DFT code, r²SCAN single point with Bader charges (9 atoms, 375 k-points): 17 s on 16 vCPUs (AMD EPYC)."]}}